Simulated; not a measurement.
{"film": "Mo5Si3", "face": "Mo₅Si₃(110)", "precursor": "MoO2Br2", "co_reactants": ["SiH2I2"], "about": "A calculated cycle of thermal atomic layer deposition (ALD), in growth on one face of the film itself, so it says nothing of nucleation on another material. Its values are calculated, and use a measurement only where they say so. The precursor and the process may never have been tried, and volatility wasn't calculated. * marks an adsorbed species, (g) a gas and (s) a solid. Formulas show which atoms are joined, and no multiple bonds.", "caveat": "In rev-vdW-DF2's tests of this slab with Cl, CO and an adatom, a finer k-mesh than the energies' moved an energy of adsorption by up to 0.01 eV (0.7%), a wider cell (where the site was the same) by 0.010 eV (0.5%), and more held layers by 0.11 eV (5.8%), where the percentages are of those energies' mean size.", "series": ["Thermal ALD on Mo₅Si₃(110) with SiH2I2, in which the metal's precursor changes", "Thermal ALD on Mo₅Si₃(110) from MoO2Br2, in which the co-reactant changes", "Thermal ALD from MoO2Br2 and SiH2I2, in which the film or its face changes"], "conditions": "MoO2Br2 at 10 Pa for 2 s, then SiH2I2 at 100 Pa for 10 s, each followed by 5 s in vacuum.", "method": {"slab": "The slab was cut from the crystal at rev-vdW-DF2's lattice (a = 9.661, c = 4.905 Å), and is 6.8 Å thick, with its lowest 39% of atoms held and Si outermost. In rev-vdW-DF2 it had the lowest surface energy of 18 endings of 3 low-index faces that aren't polar, each in its smallest cell, at chemical potentials midway between those of the film's equilibria with its two neighbouring solids.", "dft": "Plane-wave PAW DFT in our DFT code. Each adsorbed fragment and each step was calculated alone on a slab about 11 to 14 Å wide. Learned potentials proposed poses and paths, and rev-vdW-DF2 gave the structures and the adsorbates' harmonic vibrations. r²SCAN+rVV10, optB88-vdW and RPBE are single points on those. optB88-vdW is close kin to rev-vdW-DF2, so their agreement shows little. RPBE has no dispersion, and can leave a molecule unbound on those structures, which acts as a false barrier to its landing, so its kinetics means little for bulky precursors.", "network": "The steps were listed by rule: the loss of each ligand, the scissions of small fragments, chosen transfers of H and of ligands, and the ways to volatile products. A step outside that list may be faster. A metal complex or silane that any of our cycles doses is taken only in the pose in which it lands, even where a step makes it on the face. Some have a form that is lower by 0.2 to about 2 eV, so such a step can be far too slow.", "rates": "Harmonic transition-state theory, on the adsorbates' own modes less a saddle's lowest, with those under 50 cm⁻¹ raised to that, and ideal gases with their full entropy. There's no tunnelling, and equivalent paths count once. Diffusion and a molecule's landing in its adsorbed state are assumed to have no barrier. An atom joins or leaves a solid, with no barrier, as a bare adatom. On a flat face a lone one usually lies well above the solid, so the last ligand may leave more easily at a real step or island. A metal atom can also do so with one of the face's O, as at a kink, and in a further run with one halogen. Either can give etching, which may or may not be real. Where DFT's layers of a compound film's own elements, or of Al or Zn, gather into islands, atoms also pass straight between those and the solids, which can speed etching as well as growth, though a step's values are a lone adatom's. Other atoms first have to leave theirs.", "simulation": "Our own mean-field rate equations, with 15 sites a nm² and nothing fitted to measurements, ran from the clean face for up to 100 cycles. Residues can go on building up for thousands, so even a growth that isn't marked as still changing may later fall, or stop. By-products never return, one with a metal, Si or B but no C or H leaves no faster than its vapour pressure in that functional allows (where it isn't also a reactant, and the calculated solids and 100 Pa of O2 can make it up; RPBE's is often many powers of ten above the others', and can give false etching), and the face keeps its structure. In a cycle, residues stay on top and block the face, and a solid that their chemical potentials favour is only noted. The precursor was also run by itself, on the steps that all its cycles on this face share, and once more with its metal's carbides, nitrides, oxides and phosphides free to grow and one atomic layer of the film within reach. Any carbon of its own can also become graphite, with no barrier, in a third such run, and in no other. In those three its own O, and its N except on a nitride, are crowded as its other fragments are. No other solid has a surface of its own, so the model can miss the growth of an oxide that ends a real window. The cycles ended sooner only where they repeated exactly, or were very slow to integrate. Any others are marked as still changing if their deposit varied by over 5% plus 0.005 atoms a nm² in the last 30, unless they swing. A swing's mean can depend on the time steps. The metal and each calculated compound of the film's two elements can grow, with no barrier to nucleation or to mixing, though a bare metal atom reaches a compound only through its pure solid, and one atomic layer of the earlier film can react in each cycle, or in the whole of a reactant's run by itself. Many windows rest on that depth. Si or B that nothing takes up stays adsorbed, so its dose limits itself by assumption. Bare foreign adatoms that are under 1e-20 a site name no solid, unless the face also holds islands of them, or bare carbon chains. A gas whose solids weren't calculated is assumed to have another halide's vapour pressure: MoOI4 takes MoOBr4's. In rev-vdW-DF2 at 300 °C, 37 pairs of one metal's like chlorides, bromides and iodides, of which at least one was under 100 Pa, differed by a mean 0.8 powers of ten (6% of the free energy of vaporisation), and Mo's and Rh's fluorides by up to 4.", "crowding": "A fragment's binding weakens as in DFT's layers of it, or of one with the same two or more atoms other than H, and steeply beyond the densest, which a small cell can make too sharp for a large ligand. Any other, and NH3, is raised by the layer's spreading pressure times its van der Waals footprint, and if it's volatile by at most its binding. Any attraction in DFT's layers is left out, unless single atoms gather into islands. A gas with a calculated vapour pressure counts as volatile above 1e-4 Pa, a sharp switch that can itself start or stop the growth. Only this cycle's own layers lend their curves, so another cycle on this face may crowd the same fragment differently. A molecule that may lie on top of the layer takes almost no room, so one that evaporates slowly can pile up past a layer. A metal complex's saddle is raised as its reactants are, and any other by the mean of its two sides. There are no hydrogen bonds between unlike species, so NH3 and H2O are hindered too much. In 5678 of our rev-vdW-DF2 calculations of a fragment or a saddle in a layer of another, made after this rule was chosen, the mean rise was 0.52 eV, and 0.80 eV by this rule, whose mean error was 0.50 eV (77% of the rises' mean size). 40% of those layers were of O, CO, Cl or F, and 75% on pure metals. A full layer can jam, since a step's products need their whole size in it, which can give a false lack of growth. Growth can be very sensitive to those sizes: making one residue 7% smaller cut one cycle's a hundredfold, and giving fragments that differ only in H their own sizes, in place of one, moved some onsets by over 200 K, in several functionals alike. The model also assumes that H crowds only H, that bare metal atoms crowd only each other, that a co-reactant's own O, N, halogen, Si, B, Al or Zn species crowd only each other (but for O beside a halide or oxide precursor), and that all the rest crowd each other. In DFT's layers those groups do crowd each other. The assumption stands in for a real layer's defects and for reactions on top of it, so the groups' amounts can add up to more than a real face holds. One further run has a single group."}, "checks_against_measurements": ["This model missed our pass mark against published processes (70% of each outcome right, and temperatures within 50 K, better than guessing their median and 75% in order). So did an earlier version, whose cases guided its changes. It ran at its own doses, on flat faces, and is fitted to no case, but wasn't built blind to any. Growth counted, self-limited or not, at any temperature that the paper tried, unless one foreign solid stayed favoured. The figures are rev-vdW-DF2's. Its new cases are too few for a pass. Of 6 processes that grew the metal, it grew it in 3, but all of those are just old cases with one more dose. In 6 that grew an oxide or a nitride, it grew no metal, but nothing else either. For 7 precursors, its temperatures of decomposition were a mean 219 K from the published ones (42% of the absolute temperature; +162 K with its sign), or 120 K (23%; +40 K) if their carbon can become graphite, against 85 K for guessing their median. Many of the published ones are only upper bounds, and one is disputed. On the old cases, which are no test of the changes, it grew the metal in 19 of the 24 that did (RPBE in 4, and rev-vdW-DF2 in 2 if every adsorbate crowds every other), and wrongly in 3 of the 11 that didn't. It was off by 78 K (16%; +58 K) in 18 lowest reported temperatures of growth, against 47 K for guessing, and by 267 K (50%; +255 K) in 8 of decomposition, or 126 K (24%; +37 K) with graphite, against 86 K. Temperatures outside 50 to 650 °C count as those ends, and without graphite 9 of the 15 precursors didn't decompose below 650 °C. Most of the processes that grew the metal burn the ligands of Ru, Rh or Ir, and none confirms the model's growth from a chloride, or of a silicide or an aluminide.", "The model also missed our pass mark on published processes for Co, Cu, Ni, Pt, W and four nitrides, with no silicide or aluminide among them. They were listed beforehand, but the model was then changed after runs on closely related cycles, and a few weren't calculated. In rev-vdW-DF2 it grew the metal in 13 of 15 that did (7 if every adsorbate crowds every other, and 4 in RPBE), though two of those were only a Cu precursor's own decomposition. The count stayed at 13 until more of nitrogen's steps were added, which made it 14, but that came after these results had been seen, so the gain is no test. It grew the metal in just 2 of 12 more that had been set aside as poorer tests. It grew a conducting nitride in 2 of 10 that did, and only from 450 °C. Of 28 that gave an oxide, another nitride or nothing, it wrongly grew the conductor in 11 (4 with that crowding), and nothing in 14. With O₂ or O₃ as the only co-reactant, all 12 processes of Co, Cu, Ni and W really gave oxides, but it gave the metal in 7. It was off by a mean 122 K (23% of the absolute temperature; +89 K with its sign) in 11 lowest reported temperatures of growth, most of all on the nitrides, against 79 K for guessing their median. In 11 temperatures of decomposition, many only bounds and none on Cu or Ni, it was off by 264 K (51%; +264 K), or 135 K (26%; +84 K) with graphite, against 66 K. Those figures count as 650 °C the 2 that didn't grow below that, and the 7 that didn't decompose (1 with graphite).", "Against the tabulated enthalpies of 26 whole reactions of 12 precursors (halides, carbonyls and RuO₄), for each molecule of precursor, the mean absolute error was 1.57 eV (47% of the mean size) in rev-vdW-DF2, 1.59 (47%) in r²SCAN+rVV10, 1.94 (57%) in optB88-vdW and 1.76 (52%) in RPBE. Every one was too far uphill in every method, so the methods' spread doesn't show this error. VASP repeated three of them in all but RPBE, and was a further 0.05 to 0.36 eV uphill (2% to 13% of the error). In rev-vdW-DF2, 93 differences between them of over 0.3 eV (5.1 on average) were 15% off, and 95% had the right sign. So rev-vdW-DF2 missed our pass mark (0.5 eV and 15%). For 3 that burn two precursors' ligands, the mean absolute error was 5.53 eV (8.9% of the mean size) in rev-vdW-DF2, 4.46 (7.1%) in r²SCAN+rVV10, 5.67 (9.1%) in optB88-vdW and 4.88 (7.8%) in RPBE. So rev-vdW-DF2 missed our pass mark (the same).", "Against 15 barriers of small molecules on Ru, Rh, Ir and NiAl, derived from measurements (three are those of functionals that match molecular beams, one of them RPBE), the mean absolute error was 0.41 eV (46% of the mean size) in rev-vdW-DF2, 0.50 (55%) in r²SCAN+rVV10, 0.35 (39%) in optB88-vdW and 0.16 (18%) in RPBE. On average rev-vdW-DF2 put the 7 from the gas 0.56 eV (77%) too low, the 5 splittings on the surface 0.29 eV (31%) too low and the 3 recombinations 0.28 eV (22%) too high. In rev-vdW-DF2, 29 differences between them of over 0.2 eV (0.87 on average) were 58% off, and 86% had the right sign. So rev-vdW-DF2 missed our pass mark (0.2 eV and 25%, with differences under 50% off and 85% right in sign). RPBE met it. Trends between faces are barely tested. No measured case had a halogen, a precursor or a large ligand, or was on Mo or a silicide.", "Against 9 binding energies of H, O and small molecules on Ru, Rh and Ir, derived from measurements, the mean absolute error was 0.33 eV (29% of the mean size) in rev-vdW-DF2, 0.49 (43%) in r²SCAN+rVV10, 0.33 (29%) in optB88-vdW and 0.29 (25%) in RPBE. In rev-vdW-DF2, all of them were too strong. RPBE's error is mostly that of NH₃ and two alkanes, which it binds too weakly or not at all. In rev-vdW-DF2, 7 differences between them of over 0.2 eV (0.61 on average) were 25% off, and 100% had the right sign. So rev-vdW-DF2 missed our pass mark (0.2 eV and 25%, with differences under 50% off and 85% right in sign). Trends between faces are barely tested. No measured case had a halogen, a precursor or a large ligand, or was on Mo or a compound."], "this_network": {"fragments": 77, "steps": {"with a saddle": 103, "with no saddle on their lowest proposed path": 11, "with an estimated top": 9, "dropped, since a fragment of theirs falls apart by itself": 2}, "layers": 9}, "how_steps_are_given": "Each functional's list is the reaction energy and the barrier (electronic, in eV), and log10 of the rate constant per second at 200, 300 and 400 °C. All are for the bare face, and count from reactants that lie apart, so crowding changes them. A rate is the constant times each reactant's coverage, and a landing's is for one site at its dose's pressure. The bonds and the prefactor are rev-vdW-DF2's, and the prefactor goes with the electronic barrier at 300 °C. The lists of fastest steps rank only scissions, chosen transfers and desorption, and not additions or most other reverse steps, which may be faster.", "cycle": {"simulation": "rev-vdW-DF2's at 575 °C", "outcome": "self-limited growth, off the film's composition, with solid SiO2 favoured", "its last cycle's balance for each Mo atom, to two figures, without traces but with side reactions, which an endless supply of gas can make huge": "1.4 MoO2Br2(g) + 5900 SiH2I2(g) → MoSi2(s) + 0.056 MoOBr3(g) + 0.34 MoOBr2(g) + 0.98 SiBr2(g) + 5900 SiI2(g) + 2.4 SiO(g) + 5900 H2(g) + 0.61 I2(g) + 9.5 I(g)", "doubt": "For its gases to leave at 575 °C, the model's crowding has to weaken their binding: I2's by at least 1.1 eV. On a real face they may stay, or react in another way.", "route": "One closed route along that cycle's net flows, for one unit of MoSi2. Others run beside it, so its net reaction needn't be the balance.", "net": {"reaction": "MoO2Br2(g) + 5 SiH2I2(g) → MoSi2(s) + SiBr2(g) + 2 SiO(g) + 5 H2(g) + 10 I(g)", "electronic energy, and free energy at 200, 300 and 400 °C with each gas at 1 bar, in eV": {"rev-vdW-DF2": [19.16, 12.87, 11.61, 10.34], "r²SCAN+rVV10": [20.13, 13.85, 12.59, 11.32], "optB88-vdW": [19.39, 13.11, 11.84, 10.57], "RPBE": [18.53, 12.25, 10.98, 9.72]}, "agreement": "The functionals agree on the sign at 300 °C, where they differ by up to 1.61 eV, or 14% of its mean size.", "by_other_methods": {"about": "Enthalpy at 298 K, partly from measurement. The gases and the solid's free atoms are in each method, in Gaussians, with rev-vdW-DF2's vibrations. The atoms condense by their elements' measured enthalpies of sublimation (CRC Handbook, 2000), and a compound forms from its elements in rev-vdW-DF2. It has no spin–orbit coupling, whose lowering of a heavy atom would put deposition further downhill. No rate or simulation uses it. Against the tabulated enthalpies of 12 reductions of gaseous halides and oxides by H₂, the mean absolute error was 0.46 eV (20% of the mean size) in ωB97M-V, 0.55 (23%) in ωB97M(2) and 0.35 (15%) in CCSD(T). So ωB97M-V missed our pass mark (0.5 eV and 15%). On the 26 reactions by which the slabs' methods were checked, the mean absolute error was 0.72 eV (21% of the mean size) in ωB97M-V, 0.85 (25%) in ωB97M(2) and 0.32 (9.4%) in CCSD(T). On the 3 that burn ligands, the mean absolute error was 1.68 eV (2.7% of the mean size) in ωB97M-V, 1.68 (2.7%) in ωB97M(2) and 0.32 (2.1%) in CCSD(T) (on the 1 that gave a value). No scored case had Rh or Ir.", "enthalpy_at_25_°C_eV": {"CCSD(T)": 17.6, "ωB97M-V": 16.42, "ωB97M(2)": 18.34}}}, "doses": [{"dose": "MoO2Br2", "sum": "MoO2Br2(g) + 3 Si* → MoSi2(s) + SiBr2(g) + 2 O*", "steps": [{"step": "MoO2Br2(g) → MoO2Br2*", "rev-vdW-DF2": [-2.96, 0.0, 3.7, 3.6, 3.6], "r²SCAN+rVV10": [-3.33, 0.0, 3.7, 3.6, 3.6], "optB88-vdW": [-2.85, 0.0, 3.7, 3.6, 3.6], "RPBE": [-0.96, 0.0, 3.7, 3.6, 3.6]}, {"step": "MoO2Br2* → MoO2Br* + Br*, with no saddle by assumption", "note": "Many starts of MoO2Br2* fell apart as they relaxed on the learned potential PET-MAD, so the simulation lets it split and rejoin with no saddle, beside any path that has one. DFT didn't test that.", "reaction_energy_eV": {"rev-vdW-DF2": -0.78, "r²SCAN+rVV10": -0.75, "optB88-vdW": -0.81, "RPBE": -0.83}}, {"step": "MoO2Br* → MoO2* + Br*", "note": "Its lowest proposed path only rose, with no saddle, so the barrier is a lower bound for that path.", "rev-vdW-DF2": [0.05, 0.4, 8.8, 9.6, 10.1], "r²SCAN+rVV10": [0.11, 0.46, 8.2, 9.0, 9.6], "optB88-vdW": [0.01, 0.35, 9.3, 10.0, 10.5], "RPBE": [-0.24, 0.04, 12.6, 12.7, 12.8], "log10_prefactor": 13.0}, {"step": "MoO2* → MoO* + O*", "rev-vdW-DF2": [-0.22, 0.32, 9.1, 9.7, 10.2], "r²SCAN+rVV10": [-0.25, 0.36, 8.7, 9.4, 9.9], "optB88-vdW": [-0.22, 0.32, 9.2, 9.8, 10.2], "RPBE": [-0.27, 0.22, 10.2, 10.6, 10.9], "bonds_at_the_saddle": "Mo–O 3.18 Å", "log10_prefactor": 12.6}, {"step": "MoO* → Mo(s) + O*, as at a kink, with no saddle by assumption", "reaction_energy_eV": {"rev-vdW-DF2": -1.42, "r²SCAN+rVV10": -1.5, "optB88-vdW": -1.4, "RPBE": -0.92}}, {"step": "1/2 Mo(s) + Si* → 1/2 MoSi2(s)", "times": "2", "reaction_energy_eV": {"rev-vdW-DF2": -0.9, "r²SCAN+rVV10": -0.98, "optB88-vdW": -0.83, "RPBE": -0.88}}, {"step": "Br* + Si* → SiBr*", "rev-vdW-DF2": [0.26, 1.01, 2.1, 3.9, 5.3], "r²SCAN+rVV10": [0.26, 1.18, 0.2, 2.4, 4.0], "optB88-vdW": [0.2, 0.95, 2.7, 4.5, 5.7], "RPBE": [0.1, 1.1, 1.1, 3.1, 4.6], "bonds_at_the_saddle": "Si–Br 2.64 Å", "log10_prefactor": 12.8}, {"step": "SiBr* + Br* → SiBr2*", "rev-vdW-DF2": [0.48, 1.05, 1.7, 3.6, 5.0], "r²SCAN+rVV10": [0.52, 1.16, 0.5, 2.6, 4.1], "optB88-vdW": [0.44, 1.04, 1.8, 3.7, 5.1], "RPBE": [0.39, 1.02, 2.0, 3.9, 5.2], "bonds_at_the_saddle": "Br–Si 2.74 Å", "log10_prefactor": 12.9}, {"step": "SiBr2* → SiBr2(g)", "rev-vdW-DF2": [2.64, 2.64, -10.1, -5.4, -2.1], "r²SCAN+rVV10": [2.96, 2.96, -13.5, -8.2, -4.5], "optB88-vdW": [2.63, 2.63, -10.0, -5.3, -2.0], "RPBE": [1.8, 1.8, -1.2, 2.0, 4.2], "log10_prefactor": 17.8}]}, {"dose": "SiH2I2", "sum": "5 SiH2I2(g) + 2 O* → 2 SiO(g) + 5 H2(g) + 10 I(g) + 3 Si*", "steps": [{"step": "SiH2I2(g) → SiH2I2*", "times": "5", "rev-vdW-DF2": [-2.07, 0.0, 4.7, 4.6, 4.6], "r²SCAN+rVV10": [-2.1, 0.0, 4.7, 4.6, 4.6], "optB88-vdW": [-1.99, 0.0, 4.7, 4.6, 4.6], "RPBE": [-0.53, 0.0, 4.7, 4.3, 3.8]}, {"step": "SiH2I2* → SiHI2* + H*, with no saddle by assumption", "times": "5", "note": "Many starts of SiH2I2* fell apart as they relaxed on the learned potential PET-MAD, so the simulation lets it split and rejoin with no saddle, beside any path that has one. DFT didn't test that.", "reaction_energy_eV": {"rev-vdW-DF2": -0.4, "r²SCAN+rVV10": -0.47, "optB88-vdW": -0.44, "RPBE": -0.8}}, {"step": "SiHI2* → SiHI* + I*", "times": "5", "rev-vdW-DF2": [-0.58, 0.44, 7.9, 8.7, 9.3], "r²SCAN+rVV10": [-0.57, 0.49, 7.4, 8.3, 8.9], "optB88-vdW": [-0.58, 0.47, 7.5, 8.4, 9.0], "RPBE": [-0.46, 0.48, 7.5, 8.4, 9.0], "bonds_at_the_saddle": "Si–I 2.80 Å", "log10_prefactor": 12.6}, {"step": "SiHI* → SiI* + H*", "times": "5", "rev-vdW-DF2": [-0.25, 0.56, 7.1, 8.1, 8.7], "r²SCAN+rVV10": [-0.31, 0.44, 8.3, 9.1, 9.6], "optB88-vdW": [-0.2, 0.63, 6.3, 7.4, 8.2], "RPBE": [-0.29, 0.33, 9.5, 10.1, 10.5], "bonds_at_the_saddle": "Si–H 1.86 Å", "log10_prefactor": 13.0}, {"step": "SiI* → Si* + I*", "times": "5", "rev-vdW-DF2": [-0.4, 0.46, 7.7, 8.6, 9.2], "r²SCAN+rVV10": [-0.39, 0.61, 6.1, 7.3, 8.1], "optB88-vdW": [-0.33, 0.43, 8.1, 8.9, 9.4], "RPBE": [-0.23, 0.66, 5.6, 6.8, 7.7], "bonds_at_the_saddle": "Si–I 4.07 Å", "log10_prefactor": 12.6}, {"step": "Si* + O* → SiO*", "times": "2", "rev-vdW-DF2": [0.19, 0.59, 6.7, 7.8, 8.6], "r²SCAN+rVV10": [0.29, 0.74, 5.2, 6.5, 7.5], "optB88-vdW": [0.12, 0.58, 6.9, 8.0, 8.7], "RPBE": [0.26, 0.59, 6.8, 7.8, 8.6], "bonds_at_the_saddle": "O–Si 2.30 Å", "log10_prefactor": 13.0}, {"step": "SiO* → SiO(g)", "times": "2", "rev-vdW-DF2": [2.32, 2.32, -7.3, -3.2, -0.3], "r²SCAN+rVV10": [2.62, 2.62, -10.6, -5.8, -2.6], "optB88-vdW": [2.24, 2.24, -6.5, -2.5, 0.3], "RPBE": [1.66, 1.66, -0.3, 2.6, 4.7], "log10_prefactor": 17.2}, {"step": "2 H* → H2*", "times": "5", "note": "Its top is the highest of several saddles.", "rev-vdW-DF2": [1.01, 1.18, 2.1, 4.3, 6.0], "r²SCAN+rVV10": [1.17, 1.29, 0.9, 3.4, 5.2], "optB88-vdW": [0.96, 1.14, 2.5, 4.7, 6.3], "RPBE": [0.86, 1.11, 2.8, 5.0, 6.5], "bonds_at_the_saddle": "H–H 0.76 Å", "log10_prefactor": 14.8}, {"step": "H2* → H2(g)", "times": "5", "rev-vdW-DF2": [0.06, 0.06, 11.4, 11.4, 11.3], "r²SCAN+rVV10": [0.05, 0.05, 11.5, 11.4, 11.4], "optB88-vdW": [0.07, 0.07, 11.3, 11.2, 11.2], "RPBE": [-0.01, 0.0, 12.2, 12.0, 11.8], "log10_prefactor": 11.9}, {"step": "I* → I(g)", "times": "10", "rev-vdW-DF2": [3.1, 3.1, -18.4, -12.8, -8.8], "r²SCAN+rVV10": [3.14, 3.14, -18.9, -13.1, -9.1], "optB88-vdW": [3.08, 3.08, -18.2, -12.6, -8.6], "RPBE": [2.47, 2.47, -11.7, -7.2, -4.1], "log10_prefactor": 14.5}]}]}, "competing_reactions": {"fastest_steps_of_each_reactant_and_ligand": {"MoO2Br2*": [{"step": "MoO2Br2* → MoO2Br* + Br*, with no saddle by assumption", "values": "as above"}, {"step": "MoO2Br2* → MoOBr2* + O*", "rev-vdW-DF2": [-1.03, 0.4, 9.0, 9.7, 10.2], "r²SCAN+rVV10": [-1.1, 0.45, 8.5, 9.3, 9.9], "optB88-vdW": [-1.04, 0.39, 9.1, 9.8, 10.3], "RPBE": [-1.03, 0.4, 9.0, 9.7, 10.3], "bonds_at_the_saddle": "Mo–O 2.38 Å", "log10_prefactor": 13.2}, {"step": "MoO2Br2* → MoO2Br* + Br*", "rev-vdW-DF2": [-0.78, 0.52, 8.1, 9.0, 9.7], "r²SCAN+rVV10": [-0.75, 0.62, 7.1, 8.2, 9.0], "optB88-vdW": [-0.81, 0.42, 9.2, 10.0, 10.5], "RPBE": [-0.83, 0.14, 12.1, 12.4, 12.5], "bonds_at_the_saddle": "Mo–Br 3.34 Å", "log10_prefactor": 13.6}, {"step": "MoO2Br2* → MoO2Br2(g)", "rev-vdW-DF2": [2.96, 2.96, -11.6, -6.2, -2.5], "r²SCAN+rVV10": [3.33, 3.33, -15.6, -9.6, -5.4], "optB88-vdW": [2.85, 2.85, -10.4, -5.3, -1.7], "RPBE": [0.96, 0.96, 9.7, 11.3, 12.4], "log10_prefactor": 19.7}], "SiH2I2*": [{"step": "SiH2I2* → SiHI2* + H*, with no saddle by assumption", "values": "as above"}, {"step": "SiH2I2* → SiH2I* + I*", "rev-vdW-DF2": [-0.87, 0.44, 8.2, 9.1, 9.6], "r²SCAN+rVV10": [-0.95, 0.45, 8.2, 9.0, 9.6], "optB88-vdW": [-0.92, 0.46, 8.0, 8.9, 9.5], "RPBE": [-1.18, 0.43, 8.4, 9.2, 9.7], "bonds_at_the_saddle": "Si–I 3.46 Å", "log10_prefactor": 13.0}, {"step": "SiH2I2* → SiHI2* + H*", "note": "In DFT further bonds parted beyond its top.", "rev-vdW-DF2": [-0.4, 0.85, 5.2, 6.6, 7.6], "r²SCAN+rVV10": [-0.47, 0.97, 3.9, 5.6, 6.7], "optB88-vdW": [-0.44, 0.89, 4.7, 6.2, 7.3], "RPBE": [-0.8, 0.88, 4.9, 6.3, 7.4], "bonds_at_the_saddle": "Si–H 1.99 Å", "log10_prefactor": 14.1}, {"step": "SiH2I2* → SiH2I2(g)", "rev-vdW-DF2": [2.07, 2.07, -3.8, -0.1, 2.4], "r²SCAN+rVV10": [2.1, 2.1, -4.2, -0.4, 2.2], "optB88-vdW": [1.99, 1.99, -2.9, 0.6, 3.0], "RPBE": [0.53, 0.53, 12.6, 13.1, 13.1], "log10_prefactor": 18.1}]}, "the_precursor_alone": {"about": "One dose and purge of the precursor on the clean face at 400 °C, in rev-vdW-DF2's simulation.", "gases_given_off_less_taken_up_per_nm2": {"MoO2Br2(g)": -15, "MoOBr3(g)": 9.3, "MoBr4(g)": 0.051, "SiBr2(g)": 0.049, "MoOBr2(g)": 0.0085}, "left_on_each_nm2": {"O*": 20, "SiBr2*": 0.5}, "one_of_its_routes": "1/12 Mo5Si3(s) + MoO2Br2(g) → 1/4 Mo3Si(s) + 2/3 MoOBr3(g) + 4/3 O*", "steps": [{"step": "MoO2Br2(g) → MoO2Br2*", "values": "as above"}, {"step": "MoO2Br2* → MoOBr2* + O*", "times": "2/3", "values": "as above"}, {"step": "MoO2Br2* → MoO2Br* + Br*, with no saddle by assumption", "times": "1/3", "values": "as above"}, {"step": "MoO2Br* → MoO2* + Br*", "times": "1/3", "values": "as above"}, {"step": "MoOBr2* + Br* → MoOBr3*", "times": "2/3", "rev-vdW-DF2": [0.88, 1.13, 0.8, 2.8, 4.3], "r²SCAN+rVV10": [0.96, 1.21, -0.1, 2.2, 3.8], "optB88-vdW": [0.85, 1.09, 1.2, 3.2, 4.6], "RPBE": [0.72, 0.94, 2.8, 4.5, 5.7], "bonds_at_the_saddle": "Mo–Br 3.46 Å", "log10_prefactor": 12.8}, {"step": "MoOBr3* → MoOBr3(g)", "times": "2/3", "rev-vdW-DF2": [3.66, 3.66, -18.3, -11.7, -7.1], "r²SCAN+rVV10": [3.82, 3.82, -20.0, -13.1, -8.3], "optB88-vdW": [3.55, 3.55, -17.1, -10.7, -6.2], "RPBE": [1.78, 1.78, 1.7, 4.8, 7.0], "log10_prefactor": 20.5}, {"step": "MoO2* → MoO* + O*", "times": "1/3", "values": "as above"}, {"step": "MoO* → Mo(s) + O*, as at a kink, with no saddle by assumption", "times": "1/3", "values": "as above"}, {"step": "3/4 Mo5Si3(s) → 5/4 Mo3Si(s) + Si*", "times": "1/5", "reaction_energy_eV": {"rev-vdW-DF2": 0.93, "r²SCAN+rVV10": 1.01, "optB88-vdW": 0.9, "RPBE": 0.94}}, {"step": "5/3 Mo(s) + Si* → 1/3 Mo5Si3(s)", "times": "1/5", "reaction_energy_eV": {"rev-vdW-DF2": -1.21, "r²SCAN+rVV10": -1.34, "optB88-vdW": -1.14, "RPBE": -1.21}}]}, "by_thermodynamics": {"about": "Each reactant's most favourable overall reaction by itself or with the film, whatever its rate, among the calculated solids and this network's gases, by rev-vdW-DF2's free energy at 300 °C.", "MoO2Br2": {"reaction": "11/8 Mo5Si3(s) + MoO2Br2(g) → 21/8 Mo3Si(s) + SiO2(s) + 1/2 SiBr4(g)", "electronic energy, and free energy at 200, 300 and 400 °C with each gas at 1 bar, in eV": {"rev-vdW-DF2": [-3.68, -2.92, -2.78, -2.64], "r²SCAN+rVV10": [-4.26, -3.5, -3.36, -3.22], "optB88-vdW": [-3.89, -3.13, -2.99, -2.85], "RPBE": [-2.57, -1.81, -1.67, -1.53]}, "agreement": "The functionals agree on the sign at 300 °C, where they differ by up to 1.69 eV, or 63% of its mean size."}, "SiH2I2": {"reaction": "1/14 Mo5Si3(s) + SiH2I2(g) → 5/14 MoSi2(s) + 1/2 SiI4(g) + H2(g)", "electronic energy, and free energy at 200, 300 and 400 °C with each gas at 1 bar, in eV": {"rev-vdW-DF2": [-0.38, -0.55, -0.57, -0.6], "r²SCAN+rVV10": [-0.36, -0.52, -0.55, -0.58], "optB88-vdW": [-0.28, -0.44, -0.47, -0.5], "RPBE": [-0.21, -0.38, -0.4, -0.43]}, "agreement": "The functionals agree on the sign at 300 °C, where they differ by up to 0.17 eV, or 34% of its mean size."}}, "decomposition_in_the_gas": {"method": "Single points in Gaussian bases in our DFT code, on PBE0-D3(BJ) structures, for the single steps that a search with the learned potential OrbMol-v2 found likeliest. Saddles have transition-state theory's rates, and bonds that break without one a ceiling, from rejoining at every collision. The rates are for 10 Pa of the vapour in 100 Pa of N2, and are forward ones alone, so less is lost where the products rejoin. Surfaces, chains and routes of several steps aren't counted, and can be far faster. Against 5 measured rates of silanes' and aluminium alkyls' eliminations at high pressure, the rates were off by a mean factor of 18.1 in ωB97M-V, 19.8 in PBE0-D3(BJ) and 86.0 in r²SCAN-D4. As free-energy barriers, in ωB97M-V, 8 differences between them of over 0.2 eV (0.68 on average) were 29% off, and 100% had the right sign. So ωB97M-V missed our pass mark (tenfold, with differences under 50% off and 85% right in sign). No transition metal's rate was checked, nor the slowing at low pressure. These rates aren't in the simulation.", "MoO2Br2": {"fastest_at_400_°C": "MoO2Br2 → MoO2Br + Br", "log10 of a ceiling on the calculated channels' forward rate per second at 200, 300 and 400 °C": {"ωB97M-V": [-20.3, -14.4, -10.3], "PBE0-D3(BJ)": [-22.4, -16.1, -11.7], "r²SCAN-D4": [-24.1, -17.5, -12.9], "ωB97M(2)": [-22.9, -16.5, -12.0], "CCSD(T)": [-22.0, -15.8, -11.5]}}, "SiH2I2": {"fastest_at_400_°C": "SiH2I2 → SiHI + HI", "log10 of the calculated channels' forward rate per second at 200, 300 and 400 °C": {"ωB97M-V": [-13.2, -8.7, -5.7], "PBE0-D3(BJ)": [-14.2, -9.5, -6.2], "r²SCAN-D4": [-14.1, -9.3, -6.1], "ωB97M(2)": [-13.8, -9.3, -6.1], "CCSD(T)": [-13.5, -9.0, -5.8]}}}}, "simulated_growth": {"about": "Simulated every 25 °C. Growth is the metal's atoms a nm² in the last cycle, and counts from 0.15. It's unlimited, as in chemical vapour deposition, if it's over 30 or if a dose of the precursor by itself still deposits over a quarter as much after 200 to 1,900 s of it, on the shared steps, which lack any traps or routes that this cycle's add. That deposit may then still be changing, by tenfold or more. What one reactant deposits otherwise is named at about that share, and etching is a net loss of the metal. Such rates assume an endless supply of gas. Self-limited growth needn't be saturated, since the cycle may clear the residues that stop a reactant by itself. A window is where growth is self-limited, the metal's share of the deposit is within 9 at.% of the film's, the precursor doesn't go on depositing with its residues, and no foreign solid is named. One is named only if it's favoured at the end of every dose (in unlimited growth, of the precursor's), among the elements and the incomplete set of compounds, nearly all binary, that were calculated. The face also has to hold over one atom a nm² of each of its foreign elements, even if only in whole ligands, so a solid may be favoured within a window too. Of several, the one that gains most for each of its atoms is named, though another may be more stable. Where the cycles swing, and no solid passes that test in all of them, one that passes it in over half of them is named. All four functionals put every checked deposition from a halide, a carbonyl or RuO4 too far uphill, by about half of its enthalpy's mean size, so a lack of growth, or etching, may be false even where they agree.", "doubt": "MoOBr2 or SiO leaves as fast as its vapour pressure in the model allows at 550 to 650 °C in rev-vdW-DF2; 375 °C in r²SCAN+rVV10; 550 to 650 °C in optB88-vdW; 425 to 550 °C in RPBE. That rate is an upper bound, and the pressure can be several powers of ten off, so any etching, onset or end of growth there is unsure. Near or below the simulated amounts of O*, DFT's layers rebuild the face or react, so their saturation is unsure, and a real face may go on reacting.", "rev-vdW-DF2": {"outcomes": {"50 to 550 °C": "no growth of Mo5Si3, with solid SiO2 favoured", "575 to 650 °C": "self-limited growth, off the film's composition, with solid SiO2 favoured"}, "°C": [100, 150, 200, 250, 300, 350, 400], "Mo in a cycle": [0, 0, 0, 0, 0, 0, 0], "Si in a cycle": [0, 0.0086, 0, 0, 0, 0, 0], "Mo from the precursor alone": [0, 0.0092, 0, 0, 0, 0, 0], "still_changing_in_the_last_cycle": "150 °C", "earlier_cycles_that_did_grow_where_the_last_doesn't,_if_ten_or_more": {"175 °C": 15}, "where_the_layer_swings_from_cycle_to_cycle_so_that_the_last_ones'_mean_is_given": "600 °C", "at_400_°C_where_the_cycles_give_no_growth": {"left_on_each_nm2": {"O*": 20, "Si*": 18}}}, "r²SCAN+rVV10": {"outcomes": {"50 to 650 °C": "no growth of Mo5Si3, with solid SiO2 favoured"}, "°C": [100, 150, 200, 250, 300, 350, 400], "Mo in a cycle": [0, 0, 0, 0, 0, 0, 0], "Si in a cycle": [0, 0, 0, 0, 0, 0, 0], "Mo from the precursor alone": [0, 0, 0, 0, 0, 0, 0], "still_changing_in_the_last_cycle": "75 and 175 to 200 °C", "at_400_°C_where_the_cycles_give_no_growth": {"left_on_each_nm2": {"O*": 20, "Si*": 15}}}, "optB88-vdW": {"outcomes": {"50 to 575 °C": "no growth of Mo5Si3, with solid SiO2 favoured", "600 to 650 °C": "self-limited growth, off the film's composition, with solid SiO2 favoured"}, "°C": [100, 150, 200, 250, 300, 350, 400], "Mo in a cycle": [0, 0, 0, 0, 0, 0, 0], "Si in a cycle": [0, 0, 0, 0, 0, 0, 0], "Mo from the precursor alone": [0, 0.023, 0, 0, 0, 0, 0], "still_changing_in_the_last_cycle": "150 °C", "earlier_cycles_that_did_grow_where_the_last_doesn't,_if_ten_or_more": {"175 °C": 13}, "where_the_layer_swings_from_cycle_to_cycle_so_that_the_last_ones'_mean_is_given": "550 to 575 °C", "at_400_°C_where_the_cycles_give_no_growth": {"left_on_each_nm2": {"O*": 20, "Si*": 14}}}, "RPBE": {"outcomes": {"50 to 425 °C": "no growth of Mo5Si3, with solid SiO2 favoured", "450 to 475 °C": "self-limited growth, off the film's composition, with solid SiO2 favoured", "500 °C": "self-limited growth, off the film's composition", "525 to 650 °C": "self-limited growth, off the film's composition; a dose converts or removes nearly all of the main solid within reach, so the amounts may depend on that assumed depth"}, "°C": [100, 150, 200, 250, 300, 350, 400], "Mo in a cycle": [0, 0, 0, 0, 0, 0, 0.021], "Si in a cycle": [0.015, 0, 0, 0, 0, 0, 0.042], "Mo from the precursor alone": [0, 0, 0, 0, 0, 0, -0.005], "still_changing_in_the_last_cycle": "150 °C", "at_400_°C_where_the_cycles_give_no_growth": {"left_on_each_nm2": {"O*": 10, "Si*": 6.3, "SiO*": 0.064}, "most_limiting_step": "SiO* → SiO(g), in the dose and purge of SiH2I2. Its barrier on the bare face is 1.66 eV. Made ten times faster both ways, it raises the growth a few cycles later from 0.021 to 0.19, the most of 19 tried that pile up no residue. Over the last 20 of 200 more cycles the mean growth is 0.21 with that haste, and 0.021 without. The gas's vapour pressure may be what limits it."}}, "rev-vdW-DF2, if every adsorbate crowds every other": {"50 to 575 °C": "no growth of Mo5Si3, with solid SiO2 favoured", "600 to 650 °C": "self-limited growth, off the film's composition, with solid SiO2 favoured"}, "rev-vdW-DF2, if a metal atom can join or leave the film with one halogen, as at a kink": {"50 to 550 °C": "no growth of Mo5Si3, with solid SiO2 favoured", "575 to 625 °C": "self-limited growth, off the film's composition, with solid SiO2 favoured", "650 °C": "self-limited growth, off the film's composition, with solid SiO2 favoured; a dose converts or removes nearly all of the main solid within reach, so the amounts may depend on that assumed depth"}}, "one_simulated_cycle": {"about": "Cycle 42 of rev-vdW-DF2's simulation at 575 °C, on each nm². Only the largest amounts are given.", "doses": [{"dose": "MoO2Br2", "gases_given_off_less_taken_up": {"MoO2Br2(g)": -0.28, "SiBr2(g)": 0.19, "SiO(g)": 0.15, "MoOBr2(g)": 0.068, "MoOBr3(g)": 0.011}, "left_after_its_purge": {"O*": 20, "Si*": 14}, "change_in_solids": {"MoSi2(s)": 0.2}}, {"dose": "SiH2I2", "gases_given_off_less_taken_up": {"SiH2I2(g)": -1200, "H2(g)": 1200, "SiI2(g)": 1200, "I(g)": 1.9, "SiO(g)": 0.32, "I2(g)": 0.12}, "left_after_its_purge": {"O*": 20, "Si*": 15}, "change_in_solids": {}}]}, "simulated_window_up_to_400_°C": {"rev-vdW-DF2": "none", "r²SCAN+rVV10": "none", "optB88-vdW": "none", "RPBE": "none", "agreement": "No functional has one.", "rev-vdW-DF2, if every adsorbate crowds every other": "none", "rev-vdW-DF2, if a metal atom can join or leave the film with one halogen, as at a kink": "none"}}